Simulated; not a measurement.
{"material": "amorphous In₅₅Zn₂₄Sn₂₁ oxide", "nominal_atomic_percent": {"In": 22.13, "O": 59.76, "Sn": 8.45, "Zn": 9.66}, "how_its_cells_were_made": "The learned potential PET-MAD-S 1.6 cooled 6 melts of about 99 atoms (starting temperature 3300 to 4200 K) at 73 to 93 K/ps, with its pressure corrected to DFT's, to 45% of their starting temperature, and then to 300 K in a few ps. VASP, in r²SCAN+rVV10 without spin, then relaxed each glass's atoms and volume at 0 K. Springs kept the hot anions from pairing. So fast a quench leaves more disorder than a real glass has, and the composition may really crystallise or unmix.", "cells": 6, "density": {"method": "The volume that VASP's r²SCAN+rVV10 gave after the learned potential's quench.", "known_error": "It was 4% from the measured density (root mean square) in 45 oxide glasses and dense films.", "g_per_cm3": 6.63}, "thermal_conductivity": {"method": "Calculated by the harmonic theory of Allen and Feldman, in r²SCAN+rVV10 without spin, by our plane-wave PAW DFT code. That relaxed each cell's atoms again at its volume, to 0.003 eV/Å, and found its force constants by perturbation theory, at 500 eV and Γ. They were interpolated to 4×4×4 wavevectors, with the long-ranged forces of the Born charges. A mode's diffusivity sums its couplings to the others by the heat flux, and we gave that sum's delta function a Gaussian's standard deviation of 1 meV, which is four spacings of the lower half of the modes. The modes have Bose–Einstein statistics, and the structure is frozen at every temperature. Anharmonicity, the long free paths of sound waves, any electrons' heat and a film's interfaces are left out.", "known_error": "It usually reads low, and it failed its check on films. For about 55 bulk oxide glasses at room temperature, it gave a median 0.8 of the measured value, and 0.65 to 1.1 for eight in ten. About a quarter of those were measured as diffusivities, which we multiplied by our own heat capacities. For 19 oxide and nitride films the median was 0.8 too, but that range was 0.5 to 1.6, and it predicted the changes between one laboratory's films no better than assuming none. In–Zn and In–Ga–Zn oxides read 0.45 to 0.75, and no oxide of Hf or Zr could be checked. Other temperatures are nearly unchecked, and the cold values can be much lower still, as Si₃N₄'s was at 100 K.", "numerical_tests": "In tests on three to fourteen oxide cells each, other k-points, a higher cutoff or HSE06 moved the value at 300 K by under 2%. Twice the atoms moved Al₂O₃'s by 2%, and SiO₂'s by −1 ± 8%. VASP's force constants, with our own sum, agreed within 3% in two cells.", "cautions": ["Some of these results are doubtful; see the notes after them."], "at_300_k_w_per_m_k": 0.782, "its_standard_error_over_the_cells": 0.02, "by_cell_at_300_k_w_per_m_k": {"1": 0.845, "2": 0.769, "3": 0.782, "4": 0.783, "5": 0.72, "6": 0.792}, "thermal_diffusivity_at_300_k_mm2_per_s": 0.307, "by_temperature_w_per_m_k": {"100 K": 0.445, "150 K": 0.581, "200 K": 0.675, "250 K": 0.738, "300 K": 0.782, "400 K": 0.835, "500 K": 0.863, "600 K": 0.88}, "notes_on_the_results": {"cautions": ["In cell 6, the Bragg reflections are near or over our limit for a glass, so there may be some crystalline order."]}}, "minimum_thermal_conductivity": {"method": "Cahill and Pohl's formula, for comparison, with the speeds of sound from Voigt's averages of VASP's r²SCAN+rVV10 elastic constants. For those a learned potential proposed how the ions follow a strain.", "known_error": "For about 75 oxides and nitrides, the value at 300 K was a median 1.0 times the measured one, and 0.7 to 1.6 for eight in ten. Such cells' Young's moduli average about a fifth under the measured ones, so the speeds are probably a tenth low.", "longitudinal_and_transverse_speeds_km_per_s": [4.94, 2.49], "at_300_k_w_per_m_k": 0.9, "at_high_temperature_w_per_m_k": 1.0}, "thermodynamics": {"method": "Our harmonic sums over the same r²SCAN+rVV10 modes of our DFT code, at constant volume.", "known_error": "They weren't checked against measurements. They leave out anharmonicity, expansion, the glass transition and the configurational entropy.", "heat_capacity_j_per_g_k": {"100 K": 0.174, "150 K": 0.252, "200 K": 0.311, "250 K": 0.353, "300 K": 0.384, "400 K": 0.422, "500 K": 0.442, "600 K": 0.455}, "vibrational_entropy_at_300_k_j_per_k_and_mole_of_atoms": 22.2, "zero_point_energy_mev_per_atom": 61.3}, "vibrations": {"method": "Our sums over the same harmonic r²SCAN+rVV10 modes and Allen–Feldman diffusivities of our DFT code, with the cells pooled. A participation ratio is 1 where all atoms share a mode's energy equally.", "known_error": "They weren't checked against measurements. In four cells of various glasses, VASP's wavenumbers agreed within about 5 cm⁻¹ (root mean square). So small a cell describes the lowest band poorly, and overstates a localised mode's participation ratio.", "columns": ["per cent of the modes", "their mean diffusivity in mm²/s", "per cent of the conductivity at 300 K", "their mean participation ratio at Γ", "per cent of the infrared intensity at Γ, by the Born charges of every cell"], "by_wavenumber_per_cm": {"0 to 50": [2.1, 0.76, 6.5, 0.19, 0.3], "50 to 100": [9.7, 0.451, 17.8, 0.28, 1.4], "100 to 150": [12.4, 0.405, 20.1, 0.31, 2.7], "150 to 200": [9.9, 0.369, 14.2, 0.36, 4.7], "200 to 250": [8.8, 0.27, 9.0, 0.37, 5.3], "250 to 300": [6.6, 0.173, 4.1, 0.31, 7.3], "300 to 350": [6.5, 0.189, 4.1, 0.27, 13.0], "350 to 400": [6.6, 0.237, 5.0, 0.25, 15.9], "400 to 450": [6.9, 0.26, 5.3, 0.27, 14.2], "450 to 500": [6.5, 0.261, 4.6, 0.26, 12.3], "500 to 550": [6.6, 0.232, 3.8, 0.25, 8.2], "550 to 600": [5.9, 0.206, 2.8, 0.22, 6.4], "600 to 650": [5.4, 0.163, 1.8, 0.17, 4.5], "650 to 700": [4.1, 0.095, 0.7, 0.1, 2.3], "700 to 750": [1.8, 0.043, 0.1, 0.05, 1.3], "750 to 800": [0.2, 0.021, 0.0, 0.03, 0.2]}}, "dielectric_response": {"method": "Perturbation theory in r²SCAN+rVV10 by our DFT code, on a shifted 2×2×2 mesh, with the ions' part from the harmonic modes at Γ. One soft mode can dominate that part in a cell, so these are medians over every cell.", "known_error": "These weren't themselves checked against measurements. In 356 oxide cells both constants were a median 2% above those of a method in VASP, whose static constant erred by about 25% against measured oxides. That one was 1.6 to 1.8 times too high for five of nine films with much La or Zr, and only 0.4 to 0.6 of the four highest measured constants, those of Nb₂O₅, SrTa₂O₆, LaLuO₃ and a bismuth borate.", "electronic_dielectric_constant": 4.47, "static_dielectric_constant": 16.7, "mean_born_charges_e": {"In": 3.26, "O": -2.13, "Sn": 4.0, "Zn": 2.17}}, "run_times": ["r²SCAN+rVV10 relaxation, perturbation theory with a field and Allen–Feldman sums in our DFT code, 6 runs (99 to 100 atoms): 525 to 771 s each on 16 vCPUs (AMD EPYC)."]}